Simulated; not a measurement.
{"formula": "Hf3V8Sn", "space_group": "P3m1", "property": "Mössbauer parameters", "of": {"nucleus": "119Sn"}, "method": {"name": "r²SCAN", "program": "dft", "known_error": "In our tests its isomer shifts missed 27 measured ones by 0.12 mm/s on average, and its splittings were typically a quarter off, and too large for tin(II)."}, "notes": ["The parameters are for atoms at rest. Velocities are for the γ ray of 23.87 keV. The splitting has the sign of eQVzz, for the excited level's tabulated quadrupole moment Q of −132 mb (Stone, IAEA, INDC(NDS)-0833, 2021).", "The hyperfine field rests on the calculated magnetic order, leaves out its orbital and dipolar parts, and isn't given as a value. At Sb in Pd₂MnSb it was 15% too large (Phys. Rev. C 13, OSTI 7362589).", "The isomer shift is against CaSnO₃ or SnO₂, from the density at the nucleus by a straight line that is fitted to the measured shifts of 27 sites. How well it ranks similar crystals hasn't been tested.", "Spin–orbit coupling is left out, which can move the gradients at and beside Hf and Sn. In our tests it moved some heavy elements' by next to nothing, and Bi's in Bi₂Se₃ by over half.", "The gradients are those of the magnetic state, whose order, uneven filling of the orbitals or slight distortion can give a site a gradient or an asymmetry that the structure's symmetry forbids.", "The remaining notes are on the crystal's structure and ground state.", "r²SCAN can give a metal moments that are too large, or that the real one lacks, and can choose the wrong order."], "caution": "The crystal's structure or ground state is in some doubt; see the notes after the results.", "structure": {"cell": {"a": 5.212, "c": 8.39}, "sites": [["Hf", "1a", 0, 0, 0], ["Hf", "1a", 0, 0, 0.3715], ["Hf", "1b", "1/3", "2/3", 0.4939], ["V", "1c", "2/3", "1/3", 0.4388], ["V", "1c", "2/3", "1/3", 0.9382], ["V", "3d", 0.5006, 0.4994, 0.1825], ["V", "3d", 0.8355, 0.1645, 0.6806], ["Sn", "1b", "1/3", "2/3", 0.8695]], "relaxed_in": "r²SCAN", "starting_structure": "a calculated one from the Alexandria database"}, "values": {"sites": {"Sn": {"isomer_shift_mm_per_s": 1.31, "quadrupole_splitting_mm_per_s": 0.18, "Vzz_1e21_V_per_m2": -2.11, "asymmetry": 0.24, "Vzz_axis": "towards a neighbouring Hf", "contact_hyperfine_field_T": null}}}, "ground_state": {"method": "r²SCAN", "program": "dft", "energy_above_hull_meV_per_atom": 89, "magnetic_order": "antiferromagnetic"}, "notes_on_the_results": {"notes": ["At Sn the calculation gives a contact hyperfine field of size 2.5 T.", "By Löwdin's projections, Sn's valence shell holds 1.33 s and 3.29 p electrons, of which the p orbital along the axis of Vzz holds 1.10 electrons, and the two across it 1.10 each on average. These counts move charge from anions to cations, so they compare only between sites with like neighbours, and to about 0.03 electron. In our tests an imbalance of under 0.2 electron followed the gradient poorly. In a few test crystals an s electron was worth about +3.6 mm/s of shift, and a p electron −0.4.", "The remaining notes are on the crystal's structure and ground state.", "In its magnetic order, a distortion strains the crystal by up to 0.3% and shifts atoms by up to 0.03 Å, which is averaged out in the structure that is given."]}, "run_times": {"this_property": ["r²SCAN single point with electric field gradients, 2 runs (24 atoms, spin-polarised): 4.0 min (216 k-points) and 20 min (480 k-points) on 16 vCPUs.", "r²SCAN single point (24 atoms, 288 k-points, spin-polarised): 12 min on 16 vCPUs (Intel Xeon).", "Together these used 9.5 vCPU-hours."]}}